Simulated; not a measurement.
{"material": "bilayer As₂Te₂Se", "family": "van der Waals bilayers", "design": {"layer": "As2Te2Se"}, "joint": "bilayer As₂Te₂Se", "method": "Two layers in vacuum, at 0 K, with their atoms and lattice relaxed in r²SCAN+rVV10 (PAW, 500 eV, and 700 eV for the lattice). They are also pressed up to 1.2 Å closer and relaxed again, and the lower minimum is kept. Stiffnesses are those between the layers' centres of mass, with each plane of atoms free to move as a whole, and that for shear is the mean of two directions. The parted layers keep the joint's lattice. Where a crystal has two unlike gaps that alternate, only one is calculated. Band gaps are found on a k-mesh, where any spin–orbit shift is r²SCAN's, and any shift to HSE06 is interpolated from a mesh that may be coarser. Energies and forces have no spin–orbit coupling or dipole correction. No other stacking, magnetic order or charge-density wave is sought.", "check_against_measurements": {"summary": "Against the shear modes of few-layer graphene, hBN and 18 stacks of chalcogenides, measured by Raman scattering or pump and probe, the mean shear stiffness was 38% off in a change between two of them, and it met the check's bar only without Bi₂Te₃ (Zhao et al., 2014), which had been set aside beforehand. It was too low in every case, and by 26 to 62% in the tellurides, among them MnBi₂Te₄ (Bartram et al., 2022), the only magnet or ternary, and one crystal's softer direction was threefold off (Froehlicher et al., 2017). Against breathing modes the normal stiffness was too low in 17 of 20 crystals, and most of its error is from Bi₂Te₃ and MnBi₂Te₄, whose measurements others contradict. The gap was 0.15 Å wider on average than 26 bulk crystals' (Crystallography Open Database), or 0.08 Å without the four whose outermost atoms are pnictogens. The work of separation missed its bar, and at 0.19 J/m² off in a change did no better than predicting none.", "properties": {"shear stiffness": {"bar": "met", "least_change_taken_as_resolved": "40%"}, "normal stiffness": {"bar": "missed, with an error in a change of 76% on all 20 crystals, against a bar of 28%, and 104% for predicting no change", "least_change_taken_as_resolved": "80%"}, "gap between the layers": {"bar": "missed, with an error in a change of 0.33 Å, against a bar of 0.15, and 0.64 for predicting no change", "least_change_taken_as_resolved": "0.35 Å"}}, "failed": {"work of separation": "an error in a change of 0.19 J/m², against a bar of 0.10 and 0.19 for predicting no change"}}, "start": "The layers began as they lie in a library's structure of the crystal, which a learned potential had relaxed. The library doesn't list that structure as measured. Their gap began at 3.48 Å. Once relaxed, they were pressed 1.2 Å closer and relaxed again, which led to the same energy, within 0.002 J/m².", "spins": "The calculation has no spin polarisation.", "k_mesh": [16, 16], "values": {"normal_stiffness_GPa_per_nm": 39.3, "breathing_mode_per_cm": 19.2, "breathing_mode_share_of_rigid_motion": 0.99, "shear_stiffness_GPa_per_nm": 12.9, "shear_modes_per_cm": [11.0, 11.0], "gap_between_outermost_nuclei_angstrom": 3.291, "nearest_atoms": "Te–Te", "nearest_distance_angstrom": 4.0, "work_of_separation_J_per_m2": 0.329, "rigid_pull_angstrom_and_J_per_m2": [[-0.353, 0.0338], [-0.173, 0.0072], [0.007, 0.0], [0.187, 0.0066], [0.367, 0.0222], [0.547, 0.0433], [0.727, 0.0671], [0.907, 0.0917], [1.087, 0.1156]], "one_layer_as_it_lies_in_the_joint": {"method": "HSE06 plus r²SCAN's spin–orbit shift", "band_gap_eV": 1.04}, "bilayer": {"method": "HSE06 plus r²SCAN's spin–orbit shift", "band_gap_eV": 0.89}}, "structure_before_relaxing": {"lattice_angstrom": [[3.998, 0.0, 0.0], [-1.999, 3.4623, 0.0], [0.0, 0.0, 32.4]], "symbols": ["As", "Se", "Te", "As", "Te", "As", "Se", "Te", "As", "Te"], "positions_angstrom": [[0.0, 0.0, 9.473], [0.0, 2.308, 11.156], [1.999, 1.154, 7.849], [1.999, 1.154, 12.839], [0.0, 0.0, 14.462], [1.999, 1.154, 19.561], [0.0, 0.0, 21.244], [0.0, 2.308, 17.938], [0.0, 2.308, 22.927], [1.999, 1.154, 24.551]], "layer": [0, 0, 0, 0, 0, 1, 1, 1, 1, 1]}, "structure": {"lattice_angstrom": [[3.9462, 0.0, 0.0], [-1.9731, 3.4175, 0.0], [0.0, 0.0, 32.4]], "symbols": ["As", "Se", "Te", "As", "Te", "As", "Se", "Te", "As", "Te"], "positions_angstrom": [[0.0, 0.0, 9.578], [0.0, 2.278, 11.255], [1.973, 1.139, 7.966], [1.973, 1.139, 12.93], [0.0, 0.0, 14.551], [1.973, 1.139, 19.463], [0.0, 0.0, 21.138], [0.0, 2.278, 17.842], [0.0, 2.278, 22.815], [1.973, 1.139, 24.427]], "layer": [0, 0, 0, 0, 0, 1, 1, 1, 1, 1]}, "run_times": ["r²SCAN+rVV10 relaxation of the lattice in the DFT code, 2 runs (10 atoms): 51 to 71 s each on 16 vCPUs (AMD EPYC).", "r²SCAN+rVV10 relaxation (10 atoms): 8 s on 16 vCPUs (AMD EPYC).", "r²SCAN+rVV10 relaxation, 2 runs (5 atoms): 50 s each on 4 vCPUs (AMD EPYC).", "r²SCAN+rVV10 single points, 6 runs (10 atoms): 111 to 369 s each on 16 vCPUs (AMD EPYC).", "r²SCAN+rVV10 band edges, 4 runs (5 to 10 atoms): 6 to 14 s each on 16 vCPUs (AMD EPYC).", "r²SCAN spin–orbit band edges, 2 runs (5 to 10 atoms): 51 to 127 s each on 16 vCPUs (AMD EPYC).", "HSE06 band edges, 2 runs (5 to 10 atoms): 27 to 38 s each on 16 vCPUs (AMD EPYC)."]}